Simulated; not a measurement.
{"formula": "Tb9Sb5O5", "space_group": "P4/n", "property": "electric field gradients and quadrupole couplings", "method": {"name": "r²SCAN", "program": "our DFT code", "known_error": "In our tests on 74 crystals, 83 quadrupole couplings of various elements lay typically 10% from the measured ones, and within 25% four times in five, though small ones can be far off."}, "notes": ["Spin–orbit coupling is left out, which can move the gradients at and beside Sb. In our tests it moved some heavy elements' by next to nothing, and Bi's in Bi₂Se₃ by over half.", "In our tests on five metals of lanthanides with 4f in the core, each relaxed in both codes, our DFT code's and VASP's gradients at atoms other than the lanthanide and Pt differed by up to a quarter, and small ones and their asymmetries by more.", "The remaining notes are on the crystal's structure and ground state.", "Tb is calculated as trivalent, with its 4f electrons held in the core, so their moment and levels are left out. Its PAW file is pslibrary's, regenerated with an added f projector that was set by agreement with VASP.", "The ground state's values with spin–orbit coupling are our DFT code's without it, plus the changes that VASP finds in r²SCAN, since our DFT code can't add it with our PAW files that hold 4f electrons in the core."], "caution": "Some of these results are doubtful; see the notes after them.", "values": {"sites": null}, "structure": {"origin_choice": 2, "cell": {"a": 9.878, "c": 8.888}, "sites": [["Tb", "2c", 0.25, 0.25, 0.172], ["Tb", "8g", 0.0241, 0.1674, 0.5015], ["Tb", "8g", 0.0449, 0.6461, 0.1587], ["Sb", "2c", 0.25, 0.25, 0.8186], ["Sb", "8g", 0.0542, 0.6541, 0.8017], ["O", "2c", 0.25, 0.25, 0.4353], ["O", "8g", 0.0246, 0.6298, 0.413]], "relaxed_in": "r²SCAN", "starting_structure": "a measured one from the Crystallography Open Database"}, "ground_state": {"method": "r²SCAN", "program": "our DFT code", "energy_above_hull_meV_per_atom": 0, "magnetic_order_without_4f_moments": "none"}, "notes_on_the_results": {"notes": ["The gradients are for atoms at rest. Vzz is the tensor's principal value of largest size, in 10²¹ V/m², and η its asymmetry. C_Q is the size of eQVzz/h, for ¹²¹Sb, which has spin 5/2 and Q = −543 mb (Stone, IAEA, INDC(NDS)-0833, 2021). A site's number counts its element's sites in the structure's order. None is given as a value, since a gradient at Sb didn't settle.", "The gradient at Sb1 didn't settle, since its Vzz of about −0.30 changes by 0.15 on a coarser mesh of k-points.", "At Sb2, Vzz = +2.94 at 83° to its shortest bond (to Tb) and η = 0.38, so ¹²¹Sb has C_Q = 38.6 MHz and its highest NQR line at 11.3 MHz. A coarser mesh of k-points changes it by 5%.", "By Löwdin's projections, Sb2's p orbital along the axis of Vzz holds 1.32 electrons, and the two across it 1.35 each on average. These counts move charge from anions to cations, so they compare only between sites with like neighbours, and to about 0.03 electron. In our tests an imbalance of under 0.2 electron followed the gradient poorly.", "Vzz at other sites: Tb1 −13.8, Tb2 −28.4, Tb3 −13.5, O1 −2.53, O2 +1.22. Vzz at Tb is unsure, since the 4f electrons are frozen as a round shell, which leaves out their own gradient.", "At another element's site that isn't called unsure, a coarser mesh of k-points may change the gradient by up to a quarter, or by 0.04 × 10²¹ V/m² where it is small."]}, "run_times": {"this_property": ["Our DFT code, r²SCAN single point with electric field gradients, 2 runs (38 atoms): 38 s (128 k-points) and 40 s (72 k-points) on 16 vCPUs.", "Our DFT code, r²SCAN single point (38 atoms, 108 k-points): 52 s on 16 vCPUs (AMD EPYC).", "Together these used 35 vCPU-minutes."]}}